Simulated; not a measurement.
{"series": "Wet etching by HF, with 3 further water molecules: Si–SiH₃, with H or F on the centre", "what_changes": "the number of F groups on the centre", "about": "These values are gathered from the members' own records, and the series may have further members that aren't given here. A pair of members is compared in the methods that have both. The methods disagree on it if two put it in opposite orders, each by more than any stated margin, and it's otherwise too close to tell if one is within that margin. Signs are counted likewise. A percentage is null where the mean size is within the margin. Agreement between methods doesn't show that they're right.", "quantities": [{"quantity": "the free-energy barrier at 25 °C, in kJ/mol, as the largest rise from the separate reactants, their complex or an intermediate", "methods_and_checks": ["Each cluster is a free molecule, whose name gives the bond that breaks after a dash, or as atoms 1 and 2 of its SMILES, and one step's rate isn't a film's etch rate. The functionals' values are def2-TZVPD single points by PySCF 2.15.1, in SMD water unless another continuum is named, on B3LYP-D4's structures, which a learned potential proposed, and with B3LYP-D4's vibrations. Any CCSD(T) is Psi4 1.11's DLPNO, with MP2's correction to the basis limit and ωB97M-V's solvation. The separate reactants are the cluster alone, and the etchant with its waters, each at 1 mol/L but for water, which is pure. Every method's barrier is along the path whose top is the lowest found by ωB97M-V, though it may start from a minimum beside that path, and every method's highest free energy is on that same path, which needn't be the lowest by the other methods. These calculations missed their check against measurements. ωB97M-V's barriers are 13 kJ/mol (17%) off on average for molecules in water, and order 49 of 53 clearly different pairs rightly, but its differences are about as far off as the measured ones are large. Against films' etch rates it's 27 kJ/mol (30%) off for Si, Ge and their compounds, and 44 (54%) too low for metals' oxides. It orders only 24 of 35 clear pairs of films rightly, and wrongly makes nitride faster than silica in dilute HF, and Ge slower than Si in H₂O₂."], "members": [{"member": "SiH₃–SiH₃", "note": "Associative.", "ωB97M-V": 108.3, "PBE0-D3(BJ)": 107.5, "r²SCAN-D4": 104.2, "LC-ωPBE-D3(BJ)": 120.4, "CCSD(T)": 124.0, "ωB97M-V in C-PCM": 120.0}, {"member": "SiH₂F–SiH₃", "note": "Associative.", "ωB97M-V": 83.7, "PBE0-D3(BJ)": 84.3, "r²SCAN-D4": 78.9, "LC-ωPBE-D3(BJ)": 98.2, "CCSD(T)": 94.7, "ωB97M-V in C-PCM": 97.2}, {"member": "SiHF₂–SiH₃", "note": "Associative.", "ωB97M-V": 76.3, "PBE0-D3(BJ)": 78.2, "r²SCAN-D4": 69.1, "LC-ωPBE-D3(BJ)": 94.0, "CCSD(T)": 86.0, "ωB97M-V in C-PCM": 88.5}, {"member": "SiF₃–SiH₃", "note": "Associative. Its record lists a doubt.", "ωB97M-V": 102.9, "PBE0-D3(BJ)": 106.4, "r²SCAN-D4": 94.1, "LC-ωPBE-D3(BJ)": 121.4, "CCSD(T)": 111.9, "ωB97M-V in C-PCM": 114.2}], "agreement": {"margin": 4.0, "all methods": {"on_each_member's_sign": {"agree": 4, "disagree": 0}, "on_each_pair's_order": {"agree": 5, "disagree": 0, "too_close_to_tell": 1}}, "PBE0-D3(BJ) against ωB97M-V": {"on_each_member's_sign": {"agree": 4, "disagree": 0}, "on_each_pair's_order": {"agree": 5, "disagree": 0, "too_close_to_tell": 1}, "mean_difference": 1.3, "mean_absolute_difference_as_percent_of_the_mean_size": 1.8, "mean_absolute_difference_in_changes_between_members_as_percent_of_their_mean_size": 12.3}, "r²SCAN-D4 against ωB97M-V": {"on_each_member's_sign": {"agree": 4, "disagree": 0}, "on_each_pair's_order": {"agree": 6, "disagree": 0}, "mean_difference": -6.23, "mean_absolute_difference_as_percent_of_the_mean_size": 6.7, "mean_absolute_difference_in_changes_between_members_as_percent_of_their_mean_size": 14.3}, "LC-ωPBE-D3(BJ) against ωB97M-V": {"on_each_member's_sign": {"agree": 4, "disagree": 0}, "on_each_pair's_order": {"agree": 5, "disagree": 0, "too_close_to_tell": 1}, "mean_difference": 15.7, "mean_absolute_difference_as_percent_of_the_mean_size": 16.9, "mean_absolute_difference_in_changes_between_members_as_percent_of_their_mean_size": 19.4}, "CCSD(T) against ωB97M-V": {"on_each_member's_sign": {"agree": 4, "disagree": 0}, "on_each_pair's_order": {"agree": 6, "disagree": 0}, "mean_difference": 11.4, "mean_absolute_difference_as_percent_of_the_mean_size": 12.2, "mean_absolute_difference_in_changes_between_members_as_percent_of_their_mean_size": 18.6}, "ωB97M-V in C-PCM against ωB97M-V": {"on_each_member's_sign": {"agree": 4, "disagree": 0}, "on_each_pair's_order": {"agree": 6, "disagree": 0}, "mean_difference": 12.2, "mean_absolute_difference_as_percent_of_the_mean_size": 13.1, "mean_absolute_difference_in_changes_between_members_as_percent_of_their_mean_size": 6.2}}}, {"quantity": "the path's highest free energy above the separate reactants at 25 °C, in kJ/mol", "methods_and_checks": ["Each cluster is a free molecule, whose name gives the bond that breaks after a dash, or as atoms 1 and 2 of its SMILES, and one step's rate isn't a film's etch rate. The functionals' values are def2-TZVPD single points by PySCF 2.15.1, in SMD water unless another continuum is named, on B3LYP-D4's structures, which a learned potential proposed, and with B3LYP-D4's vibrations. Any CCSD(T) is Psi4 1.11's DLPNO, with MP2's correction to the basis limit and ωB97M-V's solvation. The separate reactants are the cluster alone, and the etchant with its waters, each at 1 mol/L but for water, which is pure. Every method's barrier is along the path whose top is the lowest found by ωB97M-V, though it may start from a minimum beside that path, and every method's highest free energy is on that same path, which needn't be the lowest by the other methods. These calculations missed their check against measurements. ωB97M-V's barriers are 13 kJ/mol (17%) off on average for molecules in water, and order 49 of 53 clearly different pairs rightly, but its differences are about as far off as the measured ones are large. Against films' etch rates it's 27 kJ/mol (30%) off for Si, Ge and their compounds, and 44 (54%) too low for metals' oxides. It orders only 24 of 35 clear pairs of films rightly, and wrongly makes nitride faster than silica in dilute HF, and Ge slower than Si in H₂O₂."], "members": [{"member": "SiH₃–SiH₃", "ωB97M-V": 108.3, "PBE0-D3(BJ)": 107.5, "r²SCAN-D4": 104.2, "LC-ωPBE-D3(BJ)": 120.4, "CCSD(T)": 124.0, "ωB97M-V in C-PCM": 120.0}, {"member": "SiH₂F–SiH₃", "ωB97M-V": 83.7, "PBE0-D3(BJ)": 84.3, "r²SCAN-D4": 78.9, "LC-ωPBE-D3(BJ)": 98.2, "CCSD(T)": 94.7, "ωB97M-V in C-PCM": 97.2}, {"member": "SiHF₂–SiH₃", "ωB97M-V": 76.3, "PBE0-D3(BJ)": 78.2, "r²SCAN-D4": 69.1, "LC-ωPBE-D3(BJ)": 94.0, "CCSD(T)": 86.0, "ωB97M-V in C-PCM": 88.5}, {"member": "SiF₃–SiH₃", "ωB97M-V": 102.9, "PBE0-D3(BJ)": 106.4, "r²SCAN-D4": 94.1, "LC-ωPBE-D3(BJ)": 121.4, "CCSD(T)": 111.9, "ωB97M-V in C-PCM": 114.2}], "agreement": {"margin": 4.0, "all methods": {"on_each_member's_sign": {"agree": 4, "disagree": 0}, "on_each_pair's_order": {"agree": 5, "disagree": 0, "too_close_to_tell": 1}}, "PBE0-D3(BJ) against ωB97M-V": {"on_each_member's_sign": {"agree": 4, "disagree": 0}, "on_each_pair's_order": {"agree": 5, "disagree": 0, "too_close_to_tell": 1}, "mean_difference": 1.3, "mean_absolute_difference_as_percent_of_the_mean_size": 1.8, "mean_absolute_difference_in_changes_between_members_as_percent_of_their_mean_size": 12.3}, "r²SCAN-D4 against ωB97M-V": {"on_each_member's_sign": {"agree": 4, "disagree": 0}, "on_each_pair's_order": {"agree": 6, "disagree": 0}, "mean_difference": -6.23, "mean_absolute_difference_as_percent_of_the_mean_size": 6.7, "mean_absolute_difference_in_changes_between_members_as_percent_of_their_mean_size": 14.3}, "LC-ωPBE-D3(BJ) against ωB97M-V": {"on_each_member's_sign": {"agree": 4, "disagree": 0}, "on_each_pair's_order": {"agree": 5, "disagree": 0, "too_close_to_tell": 1}, "mean_difference": 15.7, "mean_absolute_difference_as_percent_of_the_mean_size": 16.9, "mean_absolute_difference_in_changes_between_members_as_percent_of_their_mean_size": 19.4}, "CCSD(T) against ωB97M-V": {"on_each_member's_sign": {"agree": 4, "disagree": 0}, "on_each_pair's_order": {"agree": 6, "disagree": 0}, "mean_difference": 11.4, "mean_absolute_difference_as_percent_of_the_mean_size": 12.2, "mean_absolute_difference_in_changes_between_members_as_percent_of_their_mean_size": 18.6}, "ωB97M-V in C-PCM against ωB97M-V": {"on_each_member's_sign": {"agree": 4, "disagree": 0}, "on_each_pair's_order": {"agree": 6, "disagree": 0}, "mean_difference": 12.2, "mean_absolute_difference_as_percent_of_the_mean_size": 13.1, "mean_absolute_difference_in_changes_between_members_as_percent_of_their_mean_size": 6.2}}}, {"quantity": "the free energy of the whole reaction with the neutral reagent, between separate molecules with no explicit water at 25 °C, in kJ/mol", "methods_and_checks": ["Each cluster is a free molecule, whose name gives the bond that breaks after a dash, or as atoms 1 and 2 of its SMILES, and one step's rate isn't a film's etch rate. The functionals' values are def2-TZVPD single points by PySCF 2.15.1, in SMD water unless another continuum is named, on B3LYP-D4's structures, which a learned potential proposed, and with B3LYP-D4's vibrations. Any CCSD(T) is Psi4 1.11's DLPNO, with MP2's correction to the basis limit and ωB97M-V's solvation. The separate reactants are the cluster alone, and the etchant with its waters, each at 1 mol/L but for water, which is pure.", "Against eight measured equilibria, ωB97M-V's net reactions are 28 kJ/mol (109%) too favourable for the four in which HF replaces a borate's OH, and 6 (47%) off on average for the rest.", "Against the NBS tables (Wagman et al., J. Phys. Chem. Ref. Data 11, Suppl. 2, 1982), ωB97M-V in SMD hydrates a lone HF 14 kJ/mol (43%) too weakly, and a water 4 kJ/mol (16%) too strongly, which by itself makes the side with HF too high."], "members": [{"member": "SiH₃–SiH₃", "ωB97M-V": -116.2, "PBE0-D3(BJ)": -93.1, "r²SCAN-D4": -108.8, "LC-ωPBE-D3(BJ)": -101.3, "CCSD(T)": -111.1, "ωB97M-V in C-PCM": -117.5}, {"member": "SiH₂F–SiH₃", "ωB97M-V": -147.7, "PBE0-D3(BJ)": -125.5, "r²SCAN-D4": -142.9, "LC-ωPBE-D3(BJ)": -132.2, "CCSD(T)": -144.3, "ωB97M-V in C-PCM": -149.1}, {"member": "SiHF₂–SiH₃", "ωB97M-V": -156.7, "PBE0-D3(BJ)": -136.1, "r²SCAN-D4": -154.7, "LC-ωPBE-D3(BJ)": -141.0, "CCSD(T)": -155.5, "ωB97M-V in C-PCM": -158.4}, {"member": "SiF₃–SiH₃", "ωB97M-V": -131.4, "PBE0-D3(BJ)": -113.3, "r²SCAN-D4": -132.9, "LC-ωPBE-D3(BJ)": -116.1, "CCSD(T)": -133.4, "ωB97M-V in C-PCM": -133.7}], "agreement": {"margin": 4.0, "all methods": {"on_each_member's_sign": {"agree": 4, "disagree": 0}, "on_each_pair's_order": {"agree": 6, "disagree": 0}}, "PBE0-D3(BJ) against ωB97M-V": {"on_each_member's_sign": {"agree": 4, "disagree": 0}, "on_each_pair's_order": {"agree": 6, "disagree": 0}, "mean_difference": 21.0, "mean_absolute_difference_as_percent_of_the_mean_size": 15.2, "mean_absolute_difference_in_changes_between_members_as_percent_of_their_mean_size": 12.0}, "r²SCAN-D4 against ωB97M-V": {"on_each_member's_sign": {"agree": 4, "disagree": 0}, "on_each_pair's_order": {"agree": 6, "disagree": 0}, "mean_difference": 3.17, "mean_absolute_difference_as_percent_of_the_mean_size": 2.8, "mean_absolute_difference_in_changes_between_members_as_percent_of_their_mean_size": 21.4}, "LC-ωPBE-D3(BJ) against ωB97M-V": {"on_each_member's_sign": {"agree": 4, "disagree": 0}, "on_each_pair's_order": {"agree": 6, "disagree": 0}, "mean_difference": 15.4, "mean_absolute_difference_as_percent_of_the_mean_size": 11.1, "mean_absolute_difference_in_changes_between_members_as_percent_of_their_mean_size": 1.9}, "CCSD(T) against ωB97M-V": {"on_each_member's_sign": {"agree": 4, "disagree": 0}, "on_each_pair's_order": {"agree": 6, "disagree": 0}, "mean_difference": 1.92, "mean_absolute_difference_as_percent_of_the_mean_size": 2.1, "mean_absolute_difference_in_changes_between_members_as_percent_of_their_mean_size": 17.1}, "ωB97M-V in C-PCM against ωB97M-V": {"on_each_member's_sign": {"agree": 4, "disagree": 0}, "on_each_pair's_order": {"agree": 6, "disagree": 0}, "mean_difference": -1.68, "mean_absolute_difference_as_percent_of_the_mean_size": 1.2, "mean_absolute_difference_in_changes_between_members_as_percent_of_their_mean_size": 2.4}}}]}